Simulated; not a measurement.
{"formula": "ScZn5", "space_group": "P6/mmm", "property": "Bader charges", "method": {"name": "r²SCAN, with Bader's analysis of the density", "program": "our DFT code", "known_error": "In our tests on over 100 crystals, our DFT code's and VASP's mean charges of an element differed by 0.01 e in the median, and by about 0.3 e at most, in perchlorates, where our DFT code's match a calculation with all the electrons."}, "notes": ["A Bader charge is not an oxidation state: in a salt it's usually smaller, and in an alloy it also counts how the atoms share the space.", "Our own script averages the atoms' charges, and gives any maximum of the density on a bond between two like atoms of a non-metal or metalloid to those atoms.", "Electrons between the atoms, as in an electride, count as an atom's unless the density has a maximum there."], "caution": "The crystal's structure or ground state is in some doubt; see the notes after the results.", "structure": {"cell": {"a": 5.127, "c": 4.113}, "sites": [["Sc", "1a", 0, 0, 0], ["Zn", "2c", "1/3", "2/3", 0], ["Zn", "3g", 0.5, 0, 0.5]], "relaxed_in": "r²SCAN", "starting_structure": "a calculated one from the Open Quantum Materials Database"}, "values": {"mean_charges_e": {"Sc": 1.54, "Zn": -0.31}, "mean_basin_volumes_Å3": {"Sc": 13.0, "Zn": 16.1}}, "ground_state": {"method": "r²SCAN", "program": "our DFT code", "energy_above_hull_meV_per_atom": 24, "magnetic_order": "none"}, "notes_on_the_results": {"notes": ["The remaining notes are on the crystal's structure and ground state.", "The crystal's relaxation began in space group P-62m with 6 atoms in the primitive cell, and ended within 0.03 Å of the higher symmetry of space group P6/mmm.", "Another structure of this formula, one built by analogy with a form of LuZn₅, in space group P6_3/mmc, lies 6 meV per atom below the crystal."]}, "run_times": {"this_property": ["Our DFT code, r²SCAN single point with Bader charges (6 atoms, 1,200 k-points): 27 s on 4 vCPUs (Intel Xeon)."]}}